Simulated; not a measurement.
{"formula": "Ti4TaIn3", "space_group": "I4/mmm", "property": "plasma frequency and Fermi velocity", "method": {"name": "r²SCAN", "program": "The DFT code and BoltzTraP2 26.3.1", "known_error": "In our tests on 28 metals, its plasma frequencies missed the measured ones by 13% in the median and were mostly too high, most of all in the magnets Fe and FeSn, at 1.7 and 2.6 times the measured."}, "notes": ["BoltzTraP2 interpolated the bands from 840 irreducible k-points. The sums over the Fermi surface are at 300 K, without spin–orbit coupling. The plasma frequency is Drude's, unscreened. All electrons are taken to have one mean free path λ, which isn't calculated. Correlations that make electrons heavier are left out."], "structure": {"cell": {"a": 4.613, "c": 13.836}, "sites": [["Ti", "8g", 0, 0.5, 0.1196], ["Ta", "2a", 0, 0, 0], ["In", "2b", 0, 0, 0.5], ["In", "4e", 0, 0, 0.2435]], "relaxed_in": "r²SCAN", "starting_structure": "a calculated one from the Alexandria database"}, "values": {"plasma_frequency_eV": 1.81, "rms_fermi_velocity_1e5_m_per_s": 2.35, "resistivity_times_mean_free_path_1e-16_ohm_m2": 36.4, "lowest_plasma_frequency_eV": 1.51, "highest_plasma_frequency_eV": 1.94, "resistivity_times_mean_free_path_along_best_axis_1e-16_ohm_m2": 31.9, "resistivity_times_mean_free_path_along_worst_axis_1e-16_ohm_m2": 50.9}, "ground_state": {"method": "r²SCAN", "program": "dft", "energy_above_hull_meV_per_atom": 17, "magnetic_order": "none"}, "notes_on_the_results": {"notes": ["The plasma frequency is 1.94 eV in the ab plane and 1.51 along c, with a root mean square of 1.81. On their own k-mesh, these sums have 0.42 states per eV and atom at the Fermi level.", "The resistivity times λ is 31.9 × 10⁻¹⁶ Ω m² in the ab plane and 50.9 along c, with a harmonic mean of 36.4."]}, "run_times": {"this_property": ["r²SCAN single point with band energies, 2 runs (8 atoms, 288 k-points): 16 s (bands at 60 k-points) and 18 s (bands at 153 k-points) on 4 vCPUs (AMD EPYC).", "r²SCAN single point with band energies, 5 runs (8 atoms, 288 k-points): from 9 s (bands at 320 k-points) to 16 s (bands at 840 k-points) on 16 vCPUs (AMD EPYC), summing to 55 s.", "BoltzTraP2, band interpolation and Boltzmann transport, 4 runs (8 atoms, 6 bands): from 4 s (60 irreducible k-points) to 7 s (840 irreducible k-points) on 4 vCPUs (AMD EPYC), summing to 20 s.", "Together these used 18 vCPU-minutes."]}}